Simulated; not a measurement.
{"material": "amorphous Ge₃₁Sb₃₀Se₃₄S₅", "nominal_atomic_percent": {"Ge": 31.0, "S": 5.0, "Sb": 30.0, "Se": 34.0}, "how_its_cells_were_made": "A learned potential (a NEP) cooled 6 melts of about 100 atoms (starting temperature 1200 K) at 0.7 K/ps, under 0.3 GPa, and another, PET-MAD, annealed them. VASP, in r²SCAN+rVV10 without spin, then relaxed each glass's atoms and volume at 0 K. The melts were cooled under a load, which was chosen to bring six trial glasses near their measured densities. So fast a quench leaves more disorder than a real glass has, and the composition may really crystallise or unmix.", "cell": "Number 5 of 6. One cell's values scatter about the glass's.", "atoms_in_the_cell": {"Ge": 31, "S": 5, "Sb": 30, "Se": 34}, "structure": {"method": "A learned potential's quench, last relaxed in r²SCAN+rVV10 by our DFT code.", "cubic_cell_side_angstrom": 14.197, "positions_angstrom": {"Ge": [[6.47, 1.57, 3.41], [6.14, 1.38, 0.13], [13.23, 12.93, 8.83], [2.85, 11.71, 11.83], [5.93, 12.74, 8.31], [9.86, 10.62, 8.05], [2.77, 3.73, 7.63], [0.68, 11.89, 2.82], [10.4, 7.9, 0.53], [8.0, 12.98, 6.78], [4.37, 3.2, 2.89], [4.03, 5.97, 5.23], [2.25, 4.57, 1.97], [6.38, 1.37, 11.93], [8.6, 2.28, 11.33], [0.14, 3.02, 10.61], [5.2, 3.7, 0.48], [6.01, 4.71, 12.49], [12.6, 7.98, 8.81], [14.15, 3.56, 1.95], [11.85, 10.72, 3.77], [12.6, 14.17, 3.87], [13.39, 6.48, 3.66], [10.2, 3.17, 4.62], [0.12, 1.15, 2.48], [4.78, 11.4, 0.23], [12.34, 0.53, 11.56], [9.37, 5.86, 5.18], [4.36, 13.87, 0.36], [9.09, 14.17, 4.66], [3.53, 13.75, 2.72]], "S": [[2.87, 11.61, 3.15], [11.03, 9.8, 13.5], [1.11, 2.11, 7.46], [2.8, 10.55, 13.86], [5.66, 4.52, 4.46]], "Sb": [[13.79, 8.12, 12.3], [4.73, 3.06, 10.75], [5.05, 7.23, 12.21], [6.64, 5.95, 2.57], [10.11, 2.61, 1.89], [11.32, 4.27, 7.88], [8.2, 0.49, 1.59], [3.24, 8.23, 4.08], [9.49, 12.18, 11.1], [0.9, 5.57, 12.67], [6.01, 9.53, 1.72], [9.62, 6.57, 7.85], [3.06, 11.1, 6.64], [8.4, 11.17, 2.09], [12.73, 4.38, 13.99], [7.53, 5.92, 9.68], [1.61, 7.01, 0.85], [1.38, 8.77, 6.25], [11.86, 4.42, 10.69], [13.32, 6.16, 6.94], [8.73, 10.5, 13.47], [8.71, 4.85, 12.07], [2.36, 0.09, 6.87], [6.77, 13.15, 10.86], [4.69, 10.38, 8.84], [2.55, 7.61, 8.7], [11.34, 7.22, 11.03], [6.42, 8.68, 7.15], [7.32, 7.93, 13.95], [6.52, 3.51, 8.49]], "Se": [[0.42, 8.98, 9.9], [5.1, 9.79, 5.11], [12.7, 1.34, 9.38], [2.86, 3.21, 14.18], [11.5, 7.3, 5.06], [10.03, 9.19, 2.69], [8.61, 1.99, 8.96], [8.8, 4.82, 1.5], [10.09, 0.67, 12.45], [13.8, 1.86, 12.89], [5.42, 13.65, 4.17], [0.5, 13.5, 1.03], [11.27, 12.84, 2.42], [13.78, 9.9, 2.35], [7.91, 2.05, 5.36], [8.72, 9.82, 9.94], [1.56, 12.61, 8.76], [2.17, 1.23, 3.76], [5.52, 11.19, 12.03], [12.6, 6.86, 1.2], [12.88, 4.08, 3.93], [2.16, 4.6, 5.36], [3.04, 14.06, 12.62], [14.06, 12.62, 4.99], [1.22, 5.38, 8.9], [4.83, 6.42, 7.43], [13.02, 12.47, 11.35], [8.48, 10.62, 6.09], [9.93, 13.01, 8.37], [4.19, 6.97, 0.47], [4.63, 0.56, 8.23], [7.62, 7.46, 4.46], [11.27, 0.88, 5.63], [12.11, 10.07, 7.66]]}}, "density": {"method": "The volume that VASP's r²SCAN+rVV10 gave after the learned potential's quench.", "known_error": "It was about 4% under the measured density in 32 chalcogenide glasses and films.", "g_per_cm3": 5.08}, "thermal_conductivity": {"method": "Calculated by the harmonic theory of Allen and Feldman, in r²SCAN+rVV10 without spin, by our plane-wave PAW DFT code. That relaxed the cell's atoms again at its volume, to 0.003 eV/Å, and found its force constants by perturbation theory, at 300 eV and Γ. They were interpolated to 4×4×4 wavevectors. The long-ranged forces of the Born charges are left out in this cell, and the levels there are smeared by 0.05 eV. A mode's diffusivity sums its couplings to the others by the heat flux, and we gave that sum's delta function a Gaussian's standard deviation of 0.4 meV, which is four spacings of the lower half of the modes. The modes have Bose–Einstein statistics, and the structure is frozen at every temperature. Anharmonicity, the long free paths of sound waves, any electrons' heat and a film's interfaces are left out.", "known_error": "It usually reads low, and it failed its check on changes. For about 35 chalcogenide glasses and films at room temperature, it gave a median of about 0.75 of the measured value, and 0.6 to 1.15 for eight in ten. Most bulk selenides read about 0.7, as did Ge₂Sb₂Te₅, the best-measured film, while one laboratory's films and two Te-rich glasses mostly read high. It followed the changes among bulk Ge–Ga–Se glasses, but among like tellurides it did worse than assuming none. Other temperatures are unchecked, and many such glasses soften or crystallise below 600 K.", "at_300_k_w_per_m_k": 0.155, "along_x_y_and_z_at_300_k_w_per_m_k": [0.177, 0.161, 0.129], "by_temperature_w_per_m_k": {"100 K": 0.142, "150 K": 0.15, "200 K": 0.153, "250 K": 0.155, "300 K": 0.155, "400 K": 0.156, "500 K": 0.157, "600 K": 0.157}, "notes_on_the_results": {"cautions": ["Its response to a field was very uneven, or off by over 10% by the program's estimate, so it was run again without the field."]}}, "run_times": ["r²SCAN+rVV10 relaxation, perturbation theory with a field and Allen–Feldman sums in our DFT code (100 atoms): 962 s on 16 vCPUs (AMD EPYC).", "r²SCAN+rVV10 relaxation, perturbation theory and Allen–Feldman sums in our DFT code (100 atoms): 753 s on 16 vCPUs (AMD EPYC)."]}